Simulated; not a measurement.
{"formula": "YbAu4", "space_group": "I4/m", "property": "orbital make-up of the electronic states", "method": {"name": "r²SCAN, with Löwdin's projections of the states", "program": "our DFT code", "known_error": "In our tests on 61 crystals, our DFT code and VASP agreed within 0.05 eV on a centre and 1 point on a share nine times in ten, but another choice of orbitals often changes a share by 10 to 60% of itself, and typically moves a centre by 0.1 eV, or by 0.3 for an early metal's d and 0.7 for a metal's p."}, "notes": ["Our DFT code projects the states on free atoms' orbitals, made orthogonal by Löwdin's method, and our own script averages over energy, so counts and shares are approximate.", "A shell's centre is the mean energy of the middle 80% of its filled states, over all its element's atoms, and its marks are the means around their 10% and 90% points. Its count includes its share of the bonds, so a formally empty shell has one too.", "Energies are from the Fermi level, and states are counted down to −12 eV, or −17 for Yb 5d. A shell may have gaps between its marks, so its centre is a mean and needn't be a level. Weight in a distant band can pull a mark far out, and the centre too.", "Densities of states are of both spins, and are converged to about 5%, except beside narrow peaks and in dips. Those at the Fermi level are averaged over about 0.1 eV, so beside a steep edge they take in its tail.", "The rest of the states lies in shells that aren't named, such as most elements' outer s, or in no orbital, as between the atoms. Most metals' empty p shells aren't projected on, so their neighbours' counts and shares take in part of that weight.", "The d shell of Yb is wide enough to take in part of the neighbours' states, so its weight in the filled states and at the Fermi level can be too high.", "These states are calculated without spin–orbit coupling, which would split Au 5d and Yb 4f.", "The remaining notes are on the crystal's structure and ground state.", "r²SCAN binds trivalent Yb too weakly, by about 0.6 eV for each Yb atom beyond its usual error, and divalent YbCl₂ by 0.4, in our tests against measurement. It also puts Yb's filled 4f levels too high, which narrows the gap of a compound of divalent Yb or closes it."], "caution": "The crystal's structure or ground state is in some doubt; see the notes after the results.", "structure": {"cell": {"a": 6.684, "c": 4.267}, "sites": [["Yb", "2a", 0, 0, 0], ["Au", "8h", 0.1981, 0.4064, 0]], "relaxed_in": "r²SCAN", "starting_structure": "a measured one from the Crystallography Open Database"}, "values": {"filled_shells": {"Yb 5d": {"electrons_per_atom": 2.4, "centre_eV": -3.64, "lower_mark_eV": -6.6, "upper_mark_eV": -0.5}, "Yb 4f": {"electrons_per_atom": 13.5, "centre_eV": -0.69, "lower_mark_eV": -1.0, "upper_mark_eV": -0.3}, "Au 5d": {"electrons_per_atom": 9.7, "centre_eV": -4.45, "lower_mark_eV": -6.1, "upper_mark_eV": -2.8}}, "states_at_the_fermi_level_per_eV_per_atom": 0.95, "mean_states_per_eV_per_atom_in_ranges_from_the_fermi_level": {"−1.5 to 0 eV": 2.1, "−0.3 to 0 eV": 0.82, "0 to 0.3 eV": 0.54, "0 to 1.5 eV": 0.32}, "shares_at_the_fermi_level_percent": {"Yb 4f": 71, "Yb 5d": 10, "Au 5d": 5, "the rest": 14}, "states_at_the_fermi_level_per_eV_per_atom_of_its_element": {"Yb 5d": 0.47, "Yb 4f": 3.38, "Au 5d": 0.056}}, "ground_state": {"method": "r²SCAN", "program": "our DFT code", "energy_above_hull_meV_per_atom": 1, "magnetic_order": "antiferromagnetic"}, "notes_on_the_results": {"notes": ["Within 1.5 eV of the Fermi level the density of states, per eV and atom and averaged over about 0.1 eV, is highest (7.84) at −0.75 eV. It stays above half of that from −0.88 to −0.68 eV. Within 1.5 eV of the Fermi level it is lowest (0.18) at +0.90 eV.", "The remaining notes are on the crystal's structure and ground state.", "Its volume ends 5% larger than in the measured structure from which it began, which is beyond the usual error.", "DFT often gives a metal weak moments that the real one lacks, so this one's may not be real.", "Spin–orbit coupling takes the ground state's density of states at the Fermi level from 0.95 to 1.65 per eV per atom. So large a change may come from a sharp peak, and is then unreliable.", "Spin–orbit coupling takes the ground state's largest spin moment from 0.34 to 0.21 μB."]}, "run_times": {"this_property": ["Our DFT code, r²SCAN single point with density of states (10 atoms, 245 k-points, 1,764-point k-mesh for the density of states, spin-polarised): 35 min on 16 vCPUs (AMD EPYC)."]}}